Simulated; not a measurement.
{"formula": "Sc2Co2Ni15", "space_group": "R-3m", "property": "orbital make-up of the electronic states", "method": {"name": "r²SCAN, with Löwdin's projections of the states", "program": "our DFT code", "known_error": "In our tests on 61 crystals, our DFT code and VASP agreed within 0.05 eV on a centre and 1 point on a share nine times in ten, but another choice of orbitals often changes a share by 10 to 60% of itself, and typically moves a centre by 0.1 eV, or by 0.3 for an early metal's d and 0.7 for a metal's p."}, "notes": ["Our DFT code projects the states on free atoms' orbitals, made orthogonal by Löwdin's method, and our own script averages over energy, so counts and shares are approximate.", "A shell's centre is the mean energy of the middle 80% of its filled states, over all its element's atoms, and its marks are the means around their 10% and 90% points. Its count includes its share of the bonds, so a formally empty shell has one too.", "Energies are from the Fermi level, and states are counted down to −12 eV, or −17 for Sc 3d. A shell may have gaps between its marks, so its centre is a mean and needn't be a level. Weight in a distant band can pull a mark far out, and the centre too.", "Densities of states are of both spins, and are converged to about 5%, except beside narrow peaks and in dips. Those at the Fermi level are averaged over about 0.1 eV, so beside a steep edge they take in its tail.", "The rest of the states lies in shells that aren't named, such as most elements' outer s, or in no orbital, as between the atoms. Most metals' empty p shells aren't projected on, so their neighbours' counts and shares take in part of that weight.", "The d shell of Sc is wide enough to take in part of the neighbours' states, so its weight in the filled states and at the Fermi level can be too high.", "The remaining notes are on the crystal's structure and ground state.", "r²SCAN puts the magnetic metals Cr, Fe and Co too low in energy beside many of their compounds, so one that has been made can seem unstable, most of all where that element is among its competing phases.", "r²SCAN can give a metal moments that are too large, or that the real one lacks, and can choose the wrong order."], "values": {"filled_shells": {"Sc 3d": {"electrons_per_atom": 1.8, "centre_eV": -2.53, "lower_mark_eV": -4.9, "upper_mark_eV": -0.6}, "Co 3d": {"electrons_per_atom": 7.7, "centre_eV": -2.77, "lower_mark_eV": -4.8, "upper_mark_eV": -0.7}, "Ni 3d": {"electrons_per_atom": 8.8, "centre_eV": -2.25, "lower_mark_eV": -4.1, "upper_mark_eV": -0.7}}, "states_at_the_fermi_level_per_eV_per_atom": 0.96, "mean_states_per_eV_per_atom_in_ranges_from_the_fermi_level": {"−1.5 to 0 eV": 1.77, "−0.3 to 0 eV": 1.12, "0 to 0.3 eV": 0.91, "0 to 1.5 eV": 0.74}, "shares_at_the_fermi_level_percent": {"Ni 3d": 74, "Co 3d": 13, "Sc 3d": 3, "the rest": 10}, "states_at_the_fermi_level_per_eV_per_atom_of_its_element": {"Sc 3d": 0.32, "Co 3d": 1.18, "Ni 3d": 0.9}}, "structure": {"cell": {"a": 8.089, "c": 11.891}, "sites": [["Sc", "6c", 0, 0, 0.3389], ["Co", "6c", 0, 0, 0.0969], ["Ni", "9d", 0.5, 0, 0.5], ["Ni", "18f", 0.3023, 0, 0], ["Ni", "18h", 0.1657, 0.8343, 0.4886]], "relaxed_in": "r²SCAN", "starting_structure": "a calculated one from the Alexandria database"}, "ground_state": {"method": "r²SCAN", "program": "our DFT code", "energy_above_hull_meV_per_atom": 46, "magnetic_order": "ferromagnetic"}, "notes_on_the_results": {"notes": ["Within 1.5 eV of the Fermi level the density of states, per eV and atom and averaged over about 0.1 eV, is highest (2.50) at −1.10 eV. Within 1.5 eV of the Fermi level it is lowest (0.59) at +1.35 eV."]}, "run_times": {"this_property": ["Our DFT code, r²SCAN single point with density of states (19 atoms, 6×6×6 k-mesh, 11×11×11 k-mesh for the density of states, spin-polarised): 2.3 min on 16 vCPUs (Intel Xeon)."]}}